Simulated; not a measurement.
{"formula": "InSb3Te6", "space_group": "P2_1/m", "property": "effective masses", "method": {"name": "r²SCAN+rVV10 without spin–orbit coupling or phonons, as the bare bands' conductivity masses, averaged over each edge's carriers at 300 K", "program": "The DFT code and BoltzTraP2 26.3.1"}, "notes": ["A carrier's mass is the harmonic mean over directions.", "The distance to the next band is the least at one k-point, among the states within 0.1 eV of the edge.", "Spin–orbit coupling on its heavy atoms can change the masses markedly.", "Coordinates of k are in the reciprocal axes of the conventional cell.", "The remaining notes are on the crystal's structure and ground state.", "Without spin–orbit coupling, a narrow gap in r²SCAN+rVV10 of a compound of Sb, Te, Hg or Tl can be too wide as well as too narrow."], "caution": "Some of these results are doubtful; see the notes after them.", "structure": {"cell": {"a": 12.768, "b": 4.25, "c": 14.131, "beta": 117.08}, "sites": [["In", "2e", 0.0472, 0.25, 0.4056], ["Sb", "2e", 0.2623, 0.25, 0.7664], ["Sb", "2e", 0.4471, 0.25, 0.3531], ["Sb", "2e", 0.9016, 0.25, 0.0655], ["Te", "2e", 0.1675, 0.25, 0.0917], ["Te", "2e", 0.4877, 0.25, 0.7661], ["Te", "2e", 0.6521, 0.25, 0.5494], ["Te", "2e", 0.6657, 0.25, 0.0717], ["Te", "2e", 0.8355, 0.25, 0.4263], ["Te", "2e", 0.9735, 0.25, 0.743]], "relaxed_in": "r²SCAN+rVV10", "starting_structure": "a calculated one from the Alexandria database"}, "values": {"electron_mass_mₑ": 0.18, "electron_masses_by_direction_mₑ": {"along b": 0.083, "at 4° from c": 0.23, "at 4° from the normal to the bc plane": 1.6}, "electron_density_of_states_mass_mₑ": 0.26, "effective_density_of_conduction_states_at_300_K_per_cm3": 3.4e+18, "conduction_bottom_at": "zone-boundary point k = (0, 0, 0.5)", "distance_to_the_next_conduction_band_eV": 0.17, "hole_mass_mₑ": 0.84, "hole_masses_by_direction_mₑ": {"along b": 0.47, "at 4° from [10−1]": 1.2, "at 3° from [101]": 1.7}, "hole_density_of_states_mass_mₑ": 2.0, "effective_density_of_valence_states_at_300_K_per_cm3": 7e+19, "valence_top_at": "near k = (0.02, 0.17, 0.47)", "distance_to_the_next_valence_band_eV": 0.06}, "ground_state": {"method": "r²SCAN+rVV10", "program": "dft", "energy_above_hull_meV_per_atom": 72, "magnetic_order": "none"}, "notes_on_the_results": {"notes": ["The gap of these bands, 0.16 eV, is well under HSE06's with spin–orbit coupling, 0.32, so a light band's mass is probably too light.", "The remaining notes are on the crystal's structure and ground state.", "The ground state's band edges weren't searched for again with spin–orbit coupling, so its gap with that may be too wide."], "on_the_method": {"known_error": "These bands' gap is far from HSE06's, which our tests don't cover, and a light band's mass can then be off by a factor of two or more."}}, "run_times": {"this_property": ["r²SCAN+rVV10 single point with band energies, 7 runs (20 atoms, 40 k-points): from 14 s (bands at 1 k-point) to 88 s (bands at 320 k-points) on 16 vCPUs (AMD EPYC), summing to 6.8 min.", "BoltzTraP2, band interpolation and Boltzmann transport (20 atoms, 6 bands, 708 irreducible k-points): 18 s on 4 vCPUs (AMD EPYC).", "Together these used 1.8 vCPU-hours."]}}